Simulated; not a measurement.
{"formula": "ErOF", "space_group": "R-3m", "property": "band gap", "method": {"name": "HSE06, without phonons or spin–orbit coupling", "program": "our DFT code"}, "notes": ["HSE06's band edges were sought on its k-mesh, at points where the ground state's bands lie at or near their edges, and where its own levels pointed to a narrower gap. So a place that symmetry doesn't fix is usually taken from those bands, and is only rough.", "Real 4f levels can lie within the gap, and absorb light below it.", "Coordinates of k are in the reciprocal axes of the conventional cell.", "The remaining notes are on the crystal's structure and ground state.", "Er is calculated as trivalent, with its 4f electrons held in the core, so their moment and levels are left out. Its PAW file is pslibrary's, regenerated with an added f projector that was set by agreement with VASP."], "values": {"band_gap_eV": 6.87, "gap_type": "direct", "valence_top_at": "near k = (0.34, 0.34, 0)", "conduction_bottom_at": "near k = (0.34, 0.34, 0)", "least_direct_gap_eV": 6.87}, "structure": {"cell": {"a": 3.745, "c": 18.623}, "sites": [["Er", "6c", 0, 0, 0.2416], ["O", "6c", 0, 0, 0.1212], ["F", "6c", 0, 0, 0.3695]], "relaxed_in": "r²SCAN", "starting_structure": "a calculated one from the Materials Project"}, "ground_state": {"method": "r²SCAN", "program": "our DFT code", "energy_above_hull_meV_per_atom": 0, "band_gap_eV": 5.73, "magnetic_order_without_4f_moments": "none"}, "notes_on_the_results": {"notes": ["The valence bands are as high at a point near k = (0.34, 0.32, 0.42), to within 0.01 eV."], "on_the_method": {"known_error": "In our tests on 19 crystals other than halides to which it gave over 6 eV, HSE06 missed the measured gap, mostly an edge of absorption, by 0.65 eV on average, and was usually too narrow."}}, "run_times": {"this_property": ["Our DFT code, HSE06 single point with band energies (6 atoms, 64 k-points, bands at 3 k-points): 17 s on 16 vCPUs (AMD EPYC)."]}}